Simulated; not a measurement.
{"formula": "V5O9", "space_group": "P-1", "property": "surface energy and work function", "of": {"face": "(1 0 -1)", "termination": "O, with O at 0.86 Å, O at 1.33 Å, O at 1.48 Å, 2 V at 1.72 Å and O at 2.06 Å beneath it as cut"}, "method": {"name": "r²SCAN on a slab", "program": "dft", "known_error": "In our r²SCAN tests on four faces of Fe and Ni, work functions were 0.25 to 1.0 eV too low, and Fe's mean surface energy matched measurement; other magnets' are untested."}, "notes": ["The slab was started in the crystal's magnetic order, and no other was tried at the face.", "The surface stress is rough: in our test on one face of a metal, it went from 0.8 to 1.9 N/m with the mesh and the thickness.", "The moments are sizes, for each element's outermost atoms, however deep those lie. Each is within a sphere whose radius is about 0.4 of its atom's shortest bond, so a change in that bond at the face changes the value by that alone.", "The cut isn't flat, but goes round some atoms.", "The cut breaks 14.2 V–O (1.75 to 1.99 Å) bonds per nm², for the two new faces together.", "The slab's atoms weren't shaken in DFT, so any distortion that orders the orbitals at the face may have been missed. In our tests with a U on six faces whose ions have a choice of orbitals, shaking lowered two surface energies, by 12 and 23%.", "The slab is bare and stoichiometric. A learned potential (PET-OMat) chose its cut and starting positions, from which r²SCAN relaxed it. A reconstruction may have been missed, and no other thickness was tried.", "The remaining notes are on the crystal's structure and ground state.", "Without a U, r²SCAN can turn an insulating oxide or halide with moments into a metal.", "r²SCAN can give a metal moments that are too large, or that the real one lacks, and can choose the wrong order."], "caution": "Some of these results are doubtful; see the notes after them.", "values": {"surface_energy_J_per_m2": 1.18, "work_function_eV": 5.58, "tensile_surface_stress_averaged_over_directions_N_per_m": 0.3, "outer_atoms_move_out_from_slab_middle_A": {"O": 0.0}, "moment_within_spheres_of_topmost_atoms_μB": {"V": {"least": 0.14, "greatest": 0.9}}, "their_moment_within_spheres_in_the_crystal_μB": {"V": 0.99}}, "structure": {"cell": {"a": 5.484, "b": 6.984, "c": 8.364, "alpha": 69.44, "beta": 74.99, "gamma": 70.58}, "sites": [["V", "1a", 0, 0, 0], ["V", "1c", 0, 0.5, 0], ["V", "2i", 0.2769, 0.1786, 0.5766], ["V", "2i", 0.28, 0.677, 0.5785], ["V", "2i", 0.3424, 0.666, 0.2016], ["V", "2i", 0.3502, 0.1569, 0.205], ["O", "2i", 0.0274, 0.6863, 0.7593], ["O", "2i", 0.059, 0.705, 0.419], ["O", "2i", 0.0894, 0.6921, 0.0788], ["O", "2i", 0.2581, 0.9654, 0.1392], ["O", "2i", 0.2853, 0.9918, 0.7999], ["O", "2i", 0.312, 0.9694, 0.46], ["O", "2i", 0.375, 0.3478, 0.9779], ["O", "2i", 0.4068, 0.3507, 0.3234], ["O", "2i", 0.4197, 0.3656, 0.6337]], "relaxed_in": "r²SCAN", "starting_structure": "a measured one from the Crystallography Open Database", "slab": {"atoms": 84, "thickness_A": 11.9, "surface_cell": {"a": 6.98, "b": 10.3, "gamma": 102.5}}}, "ground_state": {"method": "r²SCAN", "program": "dft", "energy_above_hull_meV_per_atom": 0, "magnetic_order": "ferromagnetic"}, "notes_on_the_results": {"notes": ["In r²SCAN+U (U = 1 eV on V) the crystal is a metal. Here it's relaxed and cut without the U, which our slabs keep only for closed shells, or for magnets with a clear gap. The slab's d or f electrons may still have settled in other orbitals than the crystal's, which isn't checked directly.", "Another cut of this face gives 1.11 J/m²."]}, "run_times": {"this_property": ["The learned potential PET-OMat, first guess at the structure, which DFT may not use (28 atoms): 17 s on 4 vCPUs (AMD EPYC).", "The learned potential PET-OMat, screening and relaxations of candidate slabs, 4 runs: from 73 s (at most 96 atoms, 1 face) to 7.6 min (at most 96 atoms, 12 faces) on 16 vCPUs, summing to 18 min.", "r²SCAN relaxation in a fixed cell, 5 runs (spin-polarised, cell with vacuum): from 37 min (56 atoms, 42 k-points, 13 steps) to 4.5 h (112 atoms, 18 k-points, 9 steps) on 16 vCPUs, summing to 12 h.", "r²SCAN single point, 4 runs (spin-polarised, cell with vacuum): from 10 min (84 atoms, 48 k-points) to 28 min (112 atoms, 32 k-points) on 32 vCPUs (AMD EPYC), summing to 63 min.", "r²SCAN single point, 4 runs (spin-polarised): from 5.1 min (28 atoms, 816 k-points) to 15 min (28 atoms, 736 k-points) on 16 vCPUs, summing to 34 min.", "Together these used 236 vCPU-hours.", "These runs were for 5 cuts of its faces together."]}}